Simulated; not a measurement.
{"material": "amorphous SiO₂/largely crystalline HfO₂ with an oxide layer of 75% Pm and 25% Eu", "family": "dipole layers between amorphous silica and largely crystalline hafnia", "design": {"dopant": "Eu", "codopant": "Pm", "share": 75}, "added_cations_1e14_per_cm2": {"Eu": 1.81, "Pm": 5.44}, "method": "Learned potentials made this structure. NEP89 quenched the two films, and PET-MAD relaxed them, and then, with every mass set to 25 u, melted the middle of the stack at 5000 K, held it at 3200 K for 4.5 ps, cooled it to 1400 K in 9 ps and then to 100 K, and relaxed it. r²SCAN in VASP at 420 eV (PAW, Γ point, dipole correction) then relaxed it for up to 12 steps, towards 0.12 eV/Å. Atoms tagged 0 stayed where the potentials put them, and those tagged 2 moved as one body. A threshold shift is the vacuum step of a blank, which is the same stack with a layer of HfO₂, less this stack's. The learned potential is poor for open 4f shells, so it melted Y in place of Eu, and only the DFT relaxation tells the two apart. There Eu is trivalent, with its 4f electrons held in the core, so their levels are left out of the gap. The learned potential is poor for open 4f shells, so it melted La in place of Pm, and only the DFT relaxation tells the two apart. There Pm is trivalent, with its 4f electrons held in the core, so their levels are left out of the gap. Our DFT code has no PAW file of Eu, Gd or Yb with 4f in the core, so VASP calculated these cells. The undoped ones are our DFT code's.", "check_against_measurements": "This method missed its check: for six elements, differences between mean shifts were 0.32 V off, where 0.25 was allowed and predicting no change gives 0.44. That supports a large change's direction, and not its size. The other quantities are unchecked. No measured shift was compared for Eu. No measured shift was compared for Pm.", "limits": "There is no silicon channel, gate metal or fixed charge, and the layer was put at the interface by hand. The potentials have no explicit long-range electrostatics. PET-MAD's energies favour large dipoles more than r²SCAN's do, so it probably exaggerates differences between layers. The slab's free faces can set its gap. The melt's height is fixed by an assumed volume for each oxide, which the added thickness mostly repeats.", "note": "This is one small glass. Its step scatters from glass to glass by 0.6 to 1.2 V, depending on the layer, so only the mean of many is a prediction. A state's shares are of its weight inside VASP's PAW spheres, and another division would give other shares.", "caution": "Some of these results are doubtful; see the notes after them.", "zero_of_the_shifts": "The blank only adds HfO₂ to HfO₂, which should shift nothing, yet its vacuum step lies 0.26 ± 0.05 V from that of the stack with no layer, for an unknown cause. So the zero of these shifts is unsure by about that much, and those from the blank were mostly more negative than the measured ones.", "threshold_shift_of_all_cells_V": {"mean": -0.5, "standard_error": 0.063, "cells": 128, "mean_from_the_stack_with_no_layer": -0.236}, "r2SCAN": {"vacuum_step_hafnia_less_silica_eV": 0.443, "slab_gap_eV": 3.499, "highest_filled_state_shares": {"O": 0.9, "Si": 0.0, "Hf": 0.1, "Pm": 0.0, "Eu": 0.01}, "lowest_empty_state_shares": {"O": 0.54, "Si": 0.32, "Hf": 0.01, "Pm": 0.11, "Eu": 0.01}, "threshold_shift_V": -1.545, "largest_force_left_eV_per_angstrom": 0.56, "dopants": {"Eu": {"effective_coordination_number": 5.72, "oxygen_bond_angstrom": 2.321, "share_of_its_oxygens_on_Si": 0.08, "share_of_its_oxygens_on_Hf": 0.83}, "Pm": {"effective_coordination_number": 4.61, "oxygen_bond_angstrom": 2.315, "share_of_its_oxygens_on_Si": 0.54, "share_of_its_oxygens_on_Hf": 0.5}}, "Si_O_Si_bridges": 42, "oxygens_on_one_Si": 12, "O_O_bonds": 0}, "structure_from_the_learned_potentials": {"cell_angstrom": [10.5, 10.5, 29.0], "elements": "O Si O Si O O Si Si O Si O Si O O O O Si O O O O Si Si O O O Si O O O O O Si O O O O Si O O O O Si O O Si Si Si O O O Si O O Si O O O O O O Si Si O O O O O Si Si Si Si O O O O O Hf O Hf O Hf O O O O Hf O O O Hf O O O Hf Hf O O O O O Hf O O O Hf O O O O O Hf Hf Hf Hf Hf Hf O O Hf O O O O Hf Hf O Hf O O Hf O Hf O O O O Hf Hf Hf O O O O O O Pm O Pm O O O O Pm O O Pm Eu O Eu O Pm O Pm", "tags": "11000111100000111010100001100110101010001001010000001100100111111111110012121112111122121221121111122122122212211212212221221212222211112212121111111111111111111111", "positions_angstrom": [[2.122, 9.889, 12.841], [6.642, 1.392, 13.306], [5.775, 4.204, 5.356], [0.482, 7.724, 5.999], [7.397, 4.171, 7.366], [3.178, 4.003, 9.747], [5.956, 0.903, 10.135], [4.926, 7.784, 11.618], [5.351, 1.071, 14.312], [7.151, 4.893, 5.919], [1.87, 5.605, 8.234], [2.647, 4.184, 8.245], [4.549, 8.046, 6.257], [10.038, 4.964, 7.23], [6.618, 2.196, 9.365], [7.546, 5.152, 9.848], [6.554, 6.398, 9.53], [0.224, 9.252, 5.455], [7.632, 7.68, 9.558], [6.677, 8.81, 7.37], [6.09, 1.267, 11.715], [1.114, 0.074, 5.907], [10.056, 5.0, 5.599], [2.691, 8.866, 8.16], [0.391, 0.531, 7.275], [2.009, 4.43, 12.13], [2.38, 3.347, 10.986], [0.072, 7.45, 7.574], [1.223, 1.496, 5.126], [10.165, 5.731, 9.769], [0.177, 8.875, 11.414], [8.544, 4.627, 5.095], [3.274, 9.617, 9.585], [0.797, 4.043, 5.119], [0.148, 1.028, 11.861], [3.434, 2.932, 5.41], [7.011, 10.141, 9.824], [5.918, 7.465, 6.888], [4.088, 4.281, 7.509], [10.306, 6.548, 5.117], [6.017, 8.76, 12.21], [8.363, 1.619, 7.46], [0.286, 5.98, 8.255], [1.063, 2.83, 10.167], [2.669, 10.062, 5.96], [8.143, 6.075, 13.546], [9.507, 0.617, 8.083], [7.537, 9.067, 8.715], [5.611, 6.534, 8.18], [2.092, 7.518, 5.947], [8.942, 9.605, 8.188], [4.738, 3.371, 6.313], [7.355, 2.732, 13.798], [9.627, 1.138, 9.592], [7.131, 2.637, 7.85], [1.788, 3.089, 7.372], [8.915, 5.794, 12.061], [5.706, 2.26, 7.083], [6.842, 6.506, 5.951], [9.217, 3.384, 10.947], [4.543, 0.203, 9.572], [10.242, 2.123, 10.698], [5.077, 6.047, 13.987], [4.182, 6.983, 12.856], [3.209, 2.162, 11.645], [5.543, 6.561, 10.745], [5.338, 6.976, 15.296], [1.975, 10.342, 10.202], [1.15, 10.181, 11.623], [8.959, 4.97, 10.656], [1.808, 2.898, 5.735], [3.081, 8.616, 6.595], [3.582, 3.054, 16.972], [1.919, 9.024, 23.901], [9.002, 5.644, 20.219], [5.419, 9.022, 23.897], [3.981, 5.812, 17.972], [10.316, 7.618, 19.892], [2.906, 0.696, 17.765], [3.67, 2.625, 23.463], [10.438, 9.779, 18.635], [1.6, 2.384, 16.932], [4.262, 4.749, 14.298], [1.247, 7.234, 13.929], [3.672, 4.094, 22.072], [7.171, 4.093, 22.081], [4.246, 7.61, 16.99], [1.928, 6.581, 23.846], [1.739, 7.802, 20.148], [0.169, 4.097, 22.085], [7.168, 2.62, 23.468], [1.94, 0.152, 20.296], [5.673, 10.376, 20.208], [8.918, 6.58, 23.853], [3.75, 10.345, 19.349], [0.125, 0.976, 19.818], [8.755, 0.21, 20.363], [9.213, 2.776, 19.744], [1.981, 5.143, 20.205], [1.923, 3.773, 23.893], [7.173, 1.368, 21.882], [7.474, 1.888, 19.852], [3.677, 6.623, 21.887], [0.162, 1.371, 21.887], [3.754, 8.453, 18.815], [5.422, 5.212, 22.369], [0.167, 9.343, 22.088], [7.172, 6.621, 21.891], [7.832, 9.292, 16.702], [3.668, 9.342, 22.081], [8.917, 3.772, 23.901], [7.143, 6.345, 19.471], [3.302, 6.596, 19.83], [3.67, 7.874, 23.474], [9.59, 10.254, 16.914], [0.169, 7.876, 23.481], [8.919, 5.213, 22.377], [0.018, 6.566, 18.286], [5.42, 1.329, 23.833], [7.169, 7.873, 23.477], [3.668, 1.368, 21.882], [5.363, 0.029, 17.804], [7.171, 9.34, 22.083], [5.421, 6.578, 23.847], [4.476, 1.137, 16.438], [0.168, 2.625, 23.471], [5.754, 2.829, 19.408], [5.42, 10.456, 22.364], [0.171, 6.623, 21.896], [8.917, 9.024, 23.905], [1.918, 10.46, 22.37], [5.417, 3.771, 23.894], [7.016, 9.532, 18.684], [6.014, 2.693, 16.564], [0.129, 9.127, 15.735], [8.271, 8.135, 19.582], [1.917, 1.333, 23.838], [8.918, 10.46, 22.371], [5.23, 4.024, 17.966], [1.922, 5.213, 22.371], [5.366, 5.667, 20.197], [8.915, 1.33, 23.844], [1.127, 2.409, 18.857], [6.161, 7.726, 18.207], [10.17, 1.59, 16.376], [2.434, 7.561, 16.316], [3.456, 2.762, 13.746], [7.698, 0.144, 13.483], [8.438, 9.133, 11.921], [4.279, 9.469, 15.751], [7.906, 0.894, 18.134], [6.552, 5.755, 13.34], [2.528, 1.278, 15.304], [6.451, 9.107, 14.858], [7.058, 4.965, 17.933], [0.673, 4.176, 16.845], [1.67, 6.815, 12.005], [0.162, 4.43, 19.139], [3.722, 8.404, 10.647], [2.143, 9.374, 14.958], [8.275, 7.689, 13.723], [8.148, 3.234, 15.918], [8.827, 5.274, 14.759], [0.342, 6.551, 15.971]]}, "structure_after_r2SCAN": {"cell_angstrom": [10.5, 10.5, 29.0], "elements": "O Si O Si O O Si Si O Si O Si O O O O Si O O O O Si Si O O O Si O O O O O Si O O O O Si O O O O Si O O Si Si Si O O O Si O O Si O O O O O O Si Si O O O O O Si Si Si Si O O O O O Hf O Hf O Hf O O O O Hf O O O Hf O O O Hf Hf O O O O O Hf O O O Hf O O O O O Hf Hf Hf Hf Hf Hf O O Hf O O O O Hf Hf O Hf O O Hf O Hf O O O O Hf Hf Hf O O O O O O Pm O Pm O O O O Pm O O Pm Eu O Eu O Pm O Pm", "tags": "11000111100000111010100001100110101010001001010000001100100111111111110012121112111122121221121111122122122212211212212221221212222211112212121111111111111111111111", "positions_angstrom": [[1.903, 9.636, 12.657], [6.521, 1.172, 13.239], [5.775, 4.204, 5.356], [0.482, 7.724, 5.999], [7.397, 4.171, 7.366], [3.204, 3.934, 9.72], [5.919, 0.871, 10.097], [4.755, 7.722, 11.543], [5.2, 0.747, 14.168], [7.151, 4.893, 5.919], [1.87, 5.605, 8.234], [2.647, 4.184, 8.245], [4.549, 8.046, 6.257], [10.038, 4.964, 7.23], [6.606, 2.166, 9.349], [7.496, 5.128, 9.787], [6.515, 6.38, 9.533], [0.224, 9.252, 5.455], [7.584, 7.679, 9.581], [6.677, 8.81, 7.37], [5.942, 1.229, 11.672], [1.114, 0.074, 5.907], [10.056, 5.0, 5.599], [2.691, 8.866, 8.16], [0.391, 0.531, 7.275], [1.687, 4.946, 11.724], [2.198, 3.63, 10.976], [0.072, 7.45, 7.574], [1.223, 1.496, 5.126], [10.077, 5.791, 9.749], [-0.134, 9.014, 11.212], [8.544, 4.627, 5.095], [3.207, 9.644, 9.565], [0.797, 4.043, 5.119], [0.151, 1.139, 11.827], [3.434, 2.932, 5.41], [6.986, 10.117, 9.831], [5.918, 7.465, 6.888], [4.088, 4.281, 7.509], [10.306, 6.548, 5.117], [5.828, 8.707, 12.152], [8.363, 1.619, 7.46], [0.286, 5.98, 8.255], [0.968, 2.984, 10.085], [2.669, 10.062, 5.96], [7.768, 5.927, 13.527], [9.507, 0.617, 8.083], [7.537, 9.067, 8.715], [5.611, 6.534, 8.18], [2.092, 7.518, 5.947], [8.942, 9.605, 8.188], [4.738, 3.371, 6.313], [7.072, 2.56, 13.791], [9.634, 1.201, 9.56], [7.131, 2.637, 7.85], [1.788, 3.089, 7.372], [8.611, 5.858, 12.028], [5.706, 2.26, 7.083], [6.842, 6.506, 5.951], [9.15, 3.433, 10.974], [4.496, 0.198, 9.529], [10.208, 2.208, 10.667], [4.72, 5.945, 13.879], [3.929, 6.936, 12.728], [2.877, 2.469, 11.828], [5.469, 6.525, 10.716], [4.992, 6.904, 15.156], [1.891, 10.374, 10.138], [0.955, 10.214, 11.499], [8.887, 5.006, 10.653], [1.808, 2.898, 5.735], [3.081, 8.616, 6.595], [3.004, 2.856, 17.008], [1.249, 8.876, 23.582], [8.293, 5.4, 19.937], [4.749, 8.874, 23.578], [3.453, 5.709, 17.676], [9.761, 7.657, 19.536], [2.276, 0.413, 17.428], [3.0, 2.476, 23.144], [9.754, 9.602, 18.395], [1.063, 2.304, 16.637], [3.793, 4.722, 14.203], [0.684, 7.268, 13.783], [3.002, 3.946, 21.753], [6.501, 3.944, 21.762], [3.796, 7.527, 16.784], [1.258, 6.433, 23.526], [1.157, 7.676, 19.867], [-0.501, 3.949, 21.765], [6.498, 2.472, 23.148], [1.248, 0.007, 19.985], [5.003, 10.188, 19.968], [8.248, 6.432, 23.533], [3.081, 10.165, 19.118], [-0.55, 0.861, 19.519], [8.031, 0.039, 20.022], [8.605, 2.614, 19.516], [1.384, 5.005, 19.912], [1.252, 3.624, 23.574], [6.503, 1.219, 21.562], [6.85, 1.785, 19.584], [3.007, 6.474, 21.568], [-0.509, 1.223, 21.567], [3.174, 8.293, 18.586], [4.752, 5.063, 22.05], [-0.503, 9.194, 21.768], [6.502, 6.472, 21.571], [7.201, 9.194, 16.514], [2.998, 9.194, 21.761], [8.247, 3.623, 23.582], [6.552, 6.195, 19.252], [2.7, 6.441, 19.532], [3.0, 7.725, 23.154], [8.964, 10.135, 16.64], [-0.501, 7.727, 23.161], [8.249, 5.064, 22.058], [-0.62, 6.506, 17.992], [4.75, 1.18, 23.514], [6.499, 7.724, 23.158], [2.998, 1.219, 21.562], [4.779, -0.106, 17.686], [6.501, 9.191, 21.763], [4.75, 6.43, 23.527], [3.958, 0.971, 16.348], [-0.503, 2.476, 23.152], [5.146, 2.683, 19.137], [4.75, 10.308, 22.045], [-0.499, 6.475, 21.576], [8.247, 8.875, 23.586], [1.247, 10.311, 22.05], [4.746, 3.622, 23.574], [6.471, 9.414, 18.532], [5.352, 2.643, 16.224], [-0.452, 8.95, 15.602], [7.666, 7.961, 19.383], [1.247, 1.184, 23.518], [8.247, 10.312, 22.051], [4.624, 3.927, 17.752], [1.252, 5.065, 22.052], [4.732, 5.47, 19.878], [8.245, 1.181, 23.525], [0.476, 2.218, 18.52], [5.585, 7.629, 18.036], [9.618, 1.459, 16.116], [1.961, 7.445, 16.129], [3.698, 2.578, 13.78], [7.571, -0.068, 13.382], [8.23, 8.798, 12.011], [3.858, 9.342, 15.563], [7.327, 0.861, 17.824], [6.191, 5.533, 13.268], [2.219, 1.331, 15.011], [5.979, 8.995, 14.648], [6.504, 4.787, 17.67], [0.209, 4.094, 16.566], [1.487, 7.123, 11.911], [-0.458, 4.321, 18.885], [3.602, 8.387, 10.574], [1.621, 9.311, 14.878], [7.811, 7.53, 13.792], [7.61, 3.135, 15.897], [8.447, 5.087, 14.709], [-0.051, 6.388, 15.767]]}, "notes_on_the_results": {"known_limit": "Where our DFT code holds a lanthanide's 4f shell in the core, it uses pslibrary's PAW files with an added f projector. That projector was set by agreement with VASP, so a repeat in VASP isn't wholly independent. "}, "run_times": ["melt and quench of 2 cells with the learned potential PET-MAD, 64 runs (164 atoms): 1,916 to 7,999 s each on 4 vCPUs (AMD EPYC, Intel Xeon).", "r²SCAN relaxation in VASP, 128 runs (164 atoms): 861 to 7,116 s each on 16 vCPUs (AMD EPYC, Intel Xeon).", "HSE06 single point in VASP, 4 runs (164 atoms): 1,146 to 2,007 s each on 16 vCPUs (AMD EPYC)."]}